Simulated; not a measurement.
{"material": "amorphous Sb₂₄Ge₁₀Se₆₆", "nominal_atomic_percent": {"Ge": 10.0, "Sb": 24.0, "Se": 66.0}, "how_its_cells_were_made": "A learned potential (a NEP) cooled 6 melts of about 100 atoms (starting temperature 1200 K) at 0.7 K/ps, under 0.3 GPa, and another, PET-MAD, annealed them. VASP, in r²SCAN+rVV10 without spin, then relaxed each glass's atoms and volume at 0 K. The melts were cooled under a load, which was chosen to bring six trial glasses near their measured densities. So fast a quench leaves more disorder than a real glass has, and the composition may really crystallise or unmix.", "cell": "Number 3 of 6. One cell's values scatter about the glass's.", "atoms_in_the_cell": {"Ge": 10, "Sb": 24, "Se": 66}, "structure": {"method": "A learned potential's quench, last relaxed in r²SCAN+rVV10 by our DFT code.", "cubic_cell_side_angstrom": 14.45, "positions_angstrom": {"Ge": [[1.23, 9.88, 2.07], [5.03, 4.82, 10.65], [8.86, 11.67, 8.92], [9.0, 2.52, 3.15], [9.58, 11.36, 5.87], [10.42, 3.69, 8.93], [1.11, 11.83, 9.13], [8.06, 0.82, 14.23], [3.0, 13.52, 11.0], [10.86, 0.49, 13.26]], "Sb": [[8.89, 6.66, 9.33], [12.56, 7.65, 4.01], [1.73, 7.45, 10.95], [7.9, 11.89, 12.13], [12.99, 5.33, 11.85], [6.29, 7.94, 12.9], [0.48, 11.88, 13.18], [3.95, 11.93, 1.46], [5.88, 4.81, 0.12], [9.19, 7.19, 2.4], [5.19, 1.32, 2.22], [1.95, 4.23, 13.62], [9.39, 4.93, 5.88], [0.06, 0.27, 6.7], [11.22, 1.18, 5.5], [1.54, 2.72, 3.27], [12.17, 8.3, 0.27], [12.83, 11.17, 7.21], [4.39, 4.67, 5.23], [0.9, 6.53, 6.2], [6.54, 13.16, 5.42], [3.35, 2.09, 8.98], [14.07, 1.23, 13.97], [11.25, 9.81, 11.21]], "Se": [[5.53, 11.02, 13.28], [2.66, 7.51, 4.48], [3.56, 4.3, 2.77], [10.1, 7.7, 4.89], [4.82, 0.37, 10.26], [1.96, 9.93, 14.26], [5.45, 3.58, 8.66], [7.98, 6.11, 13.77], [13.65, 5.35, 4.64], [9.04, 4.41, 10.71], [6.71, 11.54, 9.82], [7.52, 4.18, 4.03], [9.68, 9.79, 7.72], [2.14, 8.26, 8.28], [2.63, 5.01, 10.67], [8.98, 0.32, 3.87], [4.42, 8.36, 7.65], [13.49, 8.41, 6.46], [5.88, 13.28, 2.77], [3.45, 1.15, 6.47], [11.15, 7.1, 12.59], [5.51, 3.34, 12.43], [13.61, 0.38, 4.31], [5.73, 0.45, 14.17], [7.7, 11.0, 4.52], [11.79, 2.36, 14.38], [14.26, 12.8, 1.13], [4.57, 12.09, 6.78], [12.38, 2.43, 9.43], [10.42, 12.36, 10.56], [2.72, 0.64, 2.15], [11.2, 3.18, 3.77], [12.5, 13.7, 8.01], [0.4, 6.37, 13.41], [0.92, 11.81, 6.71], [1.42, 7.52, 2.51], [2.44, 11.29, 3.52], [5.99, 6.93, 10.36], [5.17, 9.76, 2.19], [11.59, 11.56, 4.76], [6.87, 10.04, 0.56], [11.33, 5.94, 1.79], [7.46, 6.09, 7.25], [8.9, 1.14, 12.02], [12.74, 14.16, 12.1], [14.0, 10.24, 9.79], [9.15, 2.57, 7.27], [10.09, 9.38, 1.35], [0.62, 2.69, 12.03], [2.58, 13.71, 13.3], [2.15, 4.11, 6.5], [12.17, 10.75, 13.41], [8.59, 2.91, 0.82], [5.37, 2.2, 5.53], [4.24, 6.79, 14.09], [0.23, 3.63, 1.2], [13.17, 2.75, 7.21], [3.16, 11.27, 10.19], [8.98, 13.31, 7.2], [0.94, 14.09, 9.92], [4.13, 9.94, 5.91], [11.18, 5.8, 8.1], [8.82, 9.44, 12.22], [13.98, 6.66, 9.82], [9.63, 13.57, 0.38], [13.48, 10.79, 2.12]]}}, "density": {"method": "The volume that VASP's r²SCAN+rVV10 gave after the learned potential's quench.", "known_error": "It was about 4% under the measured density in 32 chalcogenide glasses and films.", "g_per_cm3": 4.88}, "thermal_conductivity": {"method": "Calculated by the harmonic theory of Allen and Feldman, in r²SCAN+rVV10 without spin, by our plane-wave PAW DFT code. That relaxed the cell's atoms again at its volume, to 0.003 eV/Å, and found its force constants by perturbation theory, at 300 eV and Γ. They were interpolated to 4×4×4 wavevectors. The long-ranged forces of the Born charges are left out in this cell, where the filled and empty levels at that k-point, which may be a defect's, lie within 0.5 eV, and the levels there are smeared by 0.05 eV. A mode's diffusivity sums its couplings to the others by the heat flux, and we gave that sum's delta function a Gaussian's standard deviation of 0.36 meV, which is four spacings of the lower half of the modes. The modes have Bose–Einstein statistics, and the structure is frozen at every temperature. Anharmonicity, the long free paths of sound waves, any electrons' heat and a film's interfaces are left out.", "known_error": "It usually reads low, and it failed its check on changes. For about 35 chalcogenide glasses and films at room temperature, it gave a median of about 0.75 of the measured value, and 0.6 to 1.15 for eight in ten. Most bulk selenides read about 0.7, as did Ge₂Sb₂Te₅, the best-measured film, while one laboratory's films and two Te-rich glasses mostly read high. It followed the changes among bulk Ge–Ga–Se glasses, but among like tellurides it did worse than assuming none. Other temperatures are unchecked, and many such glasses soften or crystallise below 600 K.", "at_300_k_w_per_m_k": 0.142, "along_x_y_and_z_at_300_k_w_per_m_k": [0.148, 0.132, 0.145], "by_temperature_w_per_m_k": {"100 K": 0.131, "150 K": 0.137, "200 K": 0.14, "250 K": 0.141, "300 K": 0.142, "400 K": 0.143, "500 K": 0.143, "600 K": 0.143}}, "run_times": ["r²SCAN+rVV10 relaxation, perturbation theory and Allen–Feldman sums in our DFT code (100 atoms): 940 s on 16 vCPUs (AMD EPYC)."]}